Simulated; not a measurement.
{"formula": "BaTiF6", "space_group": "R-3m", "property": "band gap", "method": {"name": "HSE06, without phonons or spin–orbit coupling, but for the values that name the coupling", "program": "dft", "known_error": "We have no test on such crystals, and in our tests on other compounds of early transition metals HSE06 was usually wider than the measured gap, mostly an edge of absorption, by 0.4 to 1.0 eV."}, "notes": ["Coordinates of k are in the reciprocal axes of the conventional cell."], "values": {"band_gap_eV": 6.71, "gap_type": "indirect", "valence_top_at": "Γ", "conduction_bottom_at": "zone-boundary point k = (0.5, 0.5, 0)", "least_direct_gap_eV": 6.84, "least_direct_gap_at": "Γ", "band_gap_with_spin_orbit_eV": 6.71}, "structure": {"cell": {"a": 7.407, "c": 7.223}, "sites": [["Ba", "3a", 0, 0, 0], ["Ti", "3b", 0, 0, 0.5], ["F", "18h", 0.1163, 0.8837, 0.6562]], "relaxed_in": "r²SCAN", "starting_structure": "a calculated one from the Materials Project"}, "ground_state": {"method": "r²SCAN", "program": "dft", "energy_above_hull_meV_per_atom": 0, "band_gap_eV": 5.05, "magnetic_order": "none"}, "notes_on_the_results": {"notes": ["Spin–orbit coupling doesn't change the gap in r²SCAN on this structure, and so is taken not to change HSE06's."]}, "run_times": {"this_property": ["HSE06 single point with band energies (8 atoms, 54 k-points, bands at 1 k-point): 8 s on 16 vCPUs (AMD EPYC).", "r²SCAN+SOC single point with band energies (8 atoms, 100 k-points, with a search for the band edges): 16 s on 16 vCPUs (AMD EPYC).", "Together these used 6.4 vCPU-minutes.", "Of these, the runs added for a study of the band edges with spin–orbit coupling used 4.3 vCPU-minutes."]}}